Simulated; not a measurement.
{"formula": "Cu5Au6Sb", "space_group": "P2/m", "property": "Mössbauer parameters", "of": {"nucleus": "197Au"}, "method": {"name": "r²SCAN", "program": "dft", "known_error": "Those of linear gold(I) were 11 to 38% too small, and those of square-planar gold(III) up to 1.9 mm/s off, most of all where the measured one is near zero."}, "notes": ["Spin–orbit coupling is left out, which can move the gradients at and beside Au and Sb. In our tests it moved some heavy elements' by next to nothing, and Bi's in Bi₂Se₃ by over half.", "Where the asymmetry is near 1, the signs and Vzz's axis say little."], "structure": {"cell": {"a": 4.175, "b": 7.151, "c": 6.569, "beta": 106.21}, "sites": [["Cu", "1a", 0, 0, 0], ["Cu", "2m", 0.3237, 0, 0.663], ["Cu", "2n", 0.323, 0.5, 0.6534], ["Au", "2j", 0.5, 0.2212, 0], ["Au", "4o", 0.1783, 0.2397, 0.3442], ["Sb", "1b", 0, 0.5, 0]], "relaxed_in": "r²SCAN", "starting_structure": "a calculated one from the Alexandria database"}, "values": {"sites": {"Au1": {"isomer_shift_mm_per_s": null, "quadrupole_splitting_mm_per_s": -0.56, "Vzz_1e21_V_per_m2": -5.23, "asymmetry": 0.28, "Vzz_axis": "at 67° to its shortest bond (to Cu)"}, "Au2": {"isomer_shift_mm_per_s": null, "quadrupole_splitting_mm_per_s": 0.76, "Vzz_1e21_V_per_m2": 6.28, "asymmetry": 0.93, "Vzz_axis": "at 35° to its shortest bond (to Cu)"}}}, "ground_state": {"method": "r²SCAN", "program": "dft", "energy_above_hull_meV_per_atom": 72, "magnetic_order": "none"}, "notes_on_the_results": {"notes": ["The parameters are for atoms at rest. Velocities are for the γ ray of 77.3 keV. The splitting has the sign of eQVzz, for the ground level's tabulated quadrupole moment Q of +547 mb (Stone, IAEA, INDC(NDS)-0833, 2021). A site's number counts its element's sites in the structure's order.", "At Au1 the isomer shift comes out as +1.54 mm/s.", "At Au2 the isomer shift comes out as +1.29 mm/s.", "By Löwdin's projections in the DFT code, Au1's d orbitals hold 9.74 electrons, and dxy + dx²−y² − (dxz + dyz)/2 − dz² is −0.01, with z along the axis of Vzz; Au2's d orbitals hold 9.75 electrons, and dxy + dx²−y² − (dxz + dyz)/2 − dz² is +0.01, with z along the axis of Vzz. These counts move charge from anions to cations, so they compare only between sites with like neighbours, and to about 0.03 electron. A positive imbalance makes Vzz more positive, but uneven p orbitals, which aren't counted, often outweigh it.", "The isomer shift is against a source in Pt, from the density at the nucleus by a straight line that is fitted to the measured shifts of 12 sites. It misses those by nearly a fifth of their range, so the shift isn't given as a value."]}, "run_times": {"this_property": ["r²SCAN single point with electric field gradients (12 atoms, 1,050 k-points): 50 s on 16 vCPUs (Intel Xeon).", "r²SCAN single point with electric field gradients on a coarser k-mesh as a check (12 atoms, 480 k-points): 97 s on 4 vCPUs (Intel Xeon).", "r²SCAN single point (12 atoms, 480 k-points): 14 s on 16 vCPUs (AMD EPYC).", "Together these used 24 vCPU-minutes."]}}